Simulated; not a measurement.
{"formula": "TlAlF4", "space_group": "C2/c", "property": "electric field gradients and quadrupole couplings", "method": {"name": "r²SCAN", "program": "dft", "known_error": "In our tests on 74 crystals, 83 quadrupole couplings of various elements lay typically 10% from the measured ones, and within 25% four times in five, though small ones can be far off."}, "notes": ["The gradients are for atoms at rest. Vzz is the tensor's principal value of largest size. A coupling is the size of eQVzz/h, for the isotope's tabulated quadrupole moment Q (Stone, IAEA, INDC(NDS)-0833, 2021). A site's number counts its element's sites in the structure's order.", "Spin–orbit coupling is left out, which can move the gradients at and beside Tl. In our tests it moved some heavy elements' by next to nothing, and Bi's in Bi₂Se₃ by over half.", "We haven't compared a gradient at Tl with measurement, so the known error doesn't cover it.", "The remaining notes are on the crystal's structure and ground state.", "Without spin–orbit coupling, the gap in r²SCAN of a halide of Tl or Pb is typically about 10% too narrow.", "With spin–orbit coupling a gap in r²SCAN is usually too narrow, so it needn't be nearer the real one than the gap without."], "values": {"sites": {"Tl": {"Vzz_1e21_V_per_m2": -4.63, "asymmetry": 0.22}, "Al": {"Vzz_1e21_V_per_m2": -2.37, "asymmetry": 0.06, "Vzz_axis": "towards a neighbouring F", "isotope": "27Al", "quadrupole_coupling_size_MHz": 8.39, "highest_NQR_line_MHz": 2.52}, "F1": {"Vzz_1e21_V_per_m2": 6.19, "asymmetry": 0.02}, "F2": {"Vzz_1e21_V_per_m2": 11.1, "asymmetry": 0.11}}}, "structure": {"cell": {"a": 13.588, "b": 5.071, "c": 5.097, "beta": 111.46}, "sites": [["Tl", "4e", 0, 0.2383, 0.25], ["Al", "4c", 0.25, 0.25, 0], ["F", "8f", 0.1126, 0.3133, 0.8568], ["F", "8f", 0.2291, 0.0375, 0.2662]], "relaxed_in": "r²SCAN", "starting_structure": "a calculated one from the Materials Project"}, "ground_state": {"method": "r²SCAN", "program": "dft", "energy_above_hull_meV_per_atom": 0, "magnetic_order": "none"}, "notes_on_the_results": {"notes": ["Among the atoms of Al, Vzz lies along 2 different directions.", "By Löwdin's projections, Al's p orbital along the axis of Vzz holds 0.38 electrons, and the two across it 0.36 each on average. These counts move charge from anions to cations, so they compare only between sites with like neighbours, and to about 0.03 electron. In our tests an imbalance of under 0.2 electron followed the gradient poorly."]}, "run_times": {"this_property": ["r²SCAN single point with electric field gradients (12 atoms, 243 k-points): 9 s on 4 vCPUs (AMD EPYC).", "r²SCAN single point (12 atoms, 243 k-points): 16 s on 4 vCPUs (AMD EPYC).", "Together these used 1.7 vCPU-minutes."]}}